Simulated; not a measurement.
{"fragment": "Pt(MeCp)(CH3)", "formula": "PtC7H10", "abbreviations": {"MeCp": "methylcyclopentadienyl, C6H7"}, "face": "PtSi(011)", "about": "Part of a network of reactions for the thermal atomic layer deposition of PtSi on itself. The slab was cut from the crystal at rev-vdW-DF2's lattice (a = 5.657, b = 3.626, c = 5.967 Å), and is 8.2 Å thick, with its lowest 50% of atoms held and Si outermost. In rev-vdW-DF2 it had the lowest surface energy of 37 endings of 9 low-index faces that aren't polar, each in its smallest cell, at chemical potentials midway between those of the film's equilibria with its two neighbouring solids. In rev-vdW-DF2's tests of this slab with Cl, CO and an adatom, a finer k-mesh than the energies' moved an energy of adsorption by up to 0.02 eV (1.4%), and more held layers by 0.11 eV (9.7%), where the percentages are of those energies' mean size.", "method": "Plane-wave PAW DFT. rev-vdW-DF2 made the structures and vibrations, from starts that learned potentials proposed, and r²SCAN+rVV10, optB88-vdW and RPBE are single points on those structures. optB88-vdW is close kin to rev-vdW-DF2, so their agreement shows little, and RPBE has no dispersion, so it binds large fragments too weakly. A star marks what is adsorbed. Each fragment is alone in its cell on a clean face, where a film that grows is crowded and rough. Energies are electronic, with no zero-point energy unless they say so. The slab is Pt48Si48, with its lowest 48 atoms held, in a cell of 1.58 nm² by 27.5 Å, with a dipole correction. Its k-mesh is 2×2 shifted for structures and 2×2 shifted for energies, which are extrapolated from a Gaussian smearing of 0.2 eV. Each energy had a search for lower electronic states. rev-vdW-DF2's also tested for a magnet, and the other methods have spin only where it found one. Free molecules and solids were relaxed in rev-vdW-DF2 too, in cells and meshes of their own, and each method has one cutoff for them and the slab. Atoms count as bonded within 1.22 times the sum of their covalent radii plus 0.1 Å, and hollows of different stacking aren't told apart. Wavenumbers are with the slab held still, so by the reduced mass the stretch of a bond to one of its atoms is too low, by up to about half where that atom is much the lighter.", "search": "The learned potential PET-MAD relaxed 112 starts, which were made by docking it at random sites. It then tried 96 changes to the lowest. Another learned potential relaxed 144 more starts. DFT relaxed 5 of the proposed structures.", "known_errors": ["Against 9 binding energies of H, O and small molecules on Ru, Rh and Ir, derived from measurements, the mean absolute error was 0.33 eV (29% of the mean size) in rev-vdW-DF2, 0.49 (43%) in r²SCAN+rVV10, 0.33 (29%) in optB88-vdW and 0.29 (25%) in RPBE. In rev-vdW-DF2, all of them were too strong. RPBE's error is mostly that of NH₃ and two alkanes, which it binds too weakly or not at all. In rev-vdW-DF2, 7 differences between them of over 0.2 eV (0.61 on average) were 25% off, and 100% had the right sign. So rev-vdW-DF2 missed our pass mark (0.2 eV and 25%, with differences under 50% off and 85% right in sign). Trends between faces are barely tested. No measured case had a halogen, a precursor or a large ligand, or was on Mo or a compound.", "In all 26 whole reactions that were checked against tabulated enthalpies (of metal halides, carbonyls and RuO₄), all four methods put the way from the gaseous precursor to the film too far uphill, by a mean 1.6 to 1.9 eV a molecule (47% to 57% of the mean size). Their spread doesn't show this error, and how it's shared among the steps is unknown.", "A random 75 early fragments were searched again, about three times as hard and from another seed. In rev-vdW-DF2 that found a state over 0.1 eV lower (3% of a mean formation energy) in 6 of them, by at most 0.8 eV. The larger ones among them had had about 50 to 65 starts on PET-MAD, where later ones have 112."], "first_starts_that_became_something_else_on_PET-MAD": {"Pt(MeCp)* + CH3*": 7, "Pt(CH3)* + (MeCp)*": 2}, "formation_energy_eV": {"reaction": "Pt(solid) + 7 CH4(g) → Pt(MeCp)(CH3)* + 9 H2(g)", "rev-vdW-DF2": 5.87, "r²SCAN+rVV10": 6.48, "optB88-vdW": 5.81, "RPBE": 7.77, "range": "1.96 eV, 30% of their mean size (0.67 eV without RPBE)", "signs": "agree"}, "in_rev-vdW-DF2": {"bonded": "Pt to 2 Pt and 1 Si; C to 1 Si", "bonds_to_the_slab_Å": {"Pt1–Si(s)": [2.37], "Pt1–Pt(s)": [2.87, 3.09], "C15–Si(s)": [1.95]}, "own_bonds_Å": {"Pt1–C2": 2.08, "C6–C10": 1.49, "Pt1–C11": 2.25, "C10–C11": 1.47, "Pt1–C13": 2.39, "C11–C13": 1.42, "C13–C15": 1.51, "C10–C17": 1.36, "C15–C17": 1.49}, "bader_charge_e": -0.75, "bader_charges_e": {"Pt1": -0.16, "C2": -0.09, "C6": 0.03, "C10": -0.01, "C11": -0.06, "C13": -0.09, "C15": -0.56, "C17": -0.06}, "work_function_eV": {"clean": 5.07, "with_it": 4.45}, "d_band_centre_of_the_bonded_atoms_when_clean_eV": -3.4, "largest_move_of_a_slab_atom_Å": 0.12, "poses_and_their_eV_above_it_on_the_structures_mesh": [["Pt to 2 Pt and 1 Si; C to 1 Si", 0.0], ["Pt to 2 Pt and 1 Si; C to 1 Si", 0.04], ["Pt to 2 Pt and 1 Si; C to 1 Si", 0.19], ["Pt to 1 Si; C to 1 Si", 0.25], ["Pt to 2 Pt and 1 Si; C to 1 Si", 0.26]], "structure_Å": "Pt1 0.00 0.00 1.08; C2 -0.28 1.50 2.50; H3 -1.07 1.22 3.21; H4 0.68 1.61 3.02; H5 -0.55 2.45 2.02; C6 -0.66 -3.40 3.28; H7 -0.46 -4.48 3.33; H8 -1.00 -3.07 4.28; H9 -1.50 -3.24 2.59; C10 0.54 -2.64 2.84; C11 0.64 -1.18 2.88; H12 0.11 -0.62 3.65; C13 1.88 -0.80 2.31; H14 2.41 0.14 2.51; C15 2.63 -2.05 1.92; H16 3.65 -2.09 2.32; C17 1.72 -3.14 2.36; H18 1.97 -4.20 2.26; Pt(s) -0.05 2.07 -1.21; Pt(s) 2.02 0.04 -0.96; Si(s) -1.95 0.80 0.01; Si(s) 2.77 -2.11 -0.03"}, "run_times": ["a search for a fragment's poses with the learned potential PET-MAD (114 atoms): 1,036 s on 16 vCPUs (AMD EPYC).", "relaxations with a learned potential, and not DFT (114 atoms): 40 s on one shared H100.", "rev-vdW-DF2 relaxation of a slab, 6 runs (96 to 114 atoms): 43 to 1,274 s each on 16 vCPUs (AMD EPYC, Intel Xeon).", "rev-vdW-DF2 single point on a slab, with a search for lower electronic states, 3 runs (96 to 114 atoms): 36 to 480 s each on 16 vCPUs (AMD EPYC, Intel Xeon).", "r²SCAN+rVV10 single point on a slab, with a search for lower electronic states, 2 runs (96 to 114 atoms): 139 to 251 s each on 16 vCPUs (AMD EPYC).", "optB88-vdW single point on a slab, with a search for lower electronic states, 2 runs (96 to 114 atoms): 39 to 60 s each on 16 vCPUs (AMD EPYC).", "RPBE single point on a slab, with a search for lower electronic states, 2 runs (96 to 114 atoms): 25 to 38 s each on 16 vCPUs (AMD EPYC).", "rev-vdW-DF2 force constants of an adsorbate by finite differences in the DFT code, 3 runs (114 atoms): 839 to 2,181 s each on 16 vCPUs (AMD EPYC, Intel Xeon)."]}